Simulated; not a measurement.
{"formula": "Zr2Al", "space_group": "I4/mcm", "property": "electric field gradients and quadrupole couplings", "method": {"name": "r²SCAN", "program": "dft", "known_error": "In our tests on 74 crystals, 83 quadrupole couplings of various elements lay typically 10% from the measured ones, and within 25% four times in five, though small ones can be far off."}, "notes": ["The gradients are for atoms at rest. Vzz is the tensor's principal value of largest size. A coupling is the size of eQVzz/h, for the isotope's tabulated quadrupole moment Q (Stone, IAEA, INDC(NDS)-0833, 2021).", "The remaining notes are on the crystal's structure and ground state.", "A real form can lie above another if it is made at high pressure or temperature. DFT can also misrank two forms, as r²SCAN puts rutile above anatase, and hcp Co above bcc."], "caution": "Some of these results are doubtful; see the notes after them.", "values": {"sites": {"Zr": {"Vzz_1e21_V_per_m2": 9.06, "asymmetry": 0.15, "isotope": "91Zr", "quadrupole_coupling_size_MHz": 38.6, "highest_NQR_line_MHz": 11.5}, "Al": {"Vzz_1e21_V_per_m2": 1.52, "asymmetry": 0.0, "Vzz_axis": "along c (towards a neighbouring Al)", "isotope": "27Al", "quadrupole_coupling_size_MHz": 5.39, "highest_NQR_line_MHz": 1.62}}}, "structure": {"cell": {"a": 6.826, "c": 5.415}, "sites": [["Zr", "8h", 0.1515, 0.6515, 0], ["Al", "4a", 0, 0, 0.25]], "relaxed_in": "r²SCAN", "starting_structure": "a calculated one from the Materials Project"}, "ground_state": {"method": "r²SCAN", "program": "dft", "energy_above_hull_meV_per_atom": 47, "magnetic_order": "none"}, "notes_on_the_results": {"notes": ["By Löwdin's projections, Al's p orbital along the axis of Vzz holds 0.75 electrons, and the two across it 0.93 each on average. These counts move charge from anions to cations, so they compare only between sites with like neighbours, and to about 0.03 electron. In our tests an imbalance of under 0.2 electron followed the gradient poorly.", "At Zr, a coarser mesh of k-points may change the gradient by up to a quarter, or by 0.04 × 10²¹ V/m² where it is small.", "The remaining notes are on the crystal's structure and ground state.", "Another structure of this formula, one from the Materials Project in space group P6_3/mmc, lies 36 meV per atom below the crystal."]}, "run_times": {"this_property": ["r²SCAN single point with electric field gradients (6 atoms, 15×15×15 k-mesh): 9 s on 16 vCPUs (AMD EPYC).", "r²SCAN single point with electric field gradients (6 atoms, 1,536 k-points): 9 s on 4 vCPUs (AMD EPYC).", "r²SCAN single point (6 atoms, 9×9×9 k-mesh): 8 s on 4 vCPUs (AMD EPYC).", "Together these used 3.5 vCPU-minutes."]}}